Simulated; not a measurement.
{"formula": "Sc2Ir5ZnB2", "space_group": "P4/mbm", "property": "relaxed structure and formation energy", "method": {"name": "r²SCAN", "program": "our DFT code", "known_error": "On alloys and other crystals with few anions or none in our tests, it missed measured formation enthalpies by 0.05 eV per atom and volumes by 1.5% on average. Its competing phases and elements may have used any of our builds. Put on one zero, their energies agreed within 0.13 meV per atom in nine of ten, but about one magnetic run in fifty ended in another state."}, "notes": ["A learned potential took the relaxation's first steps, and DFT finished it. No distortion of lower symmetry was looked for, except any that an order of spins or orbitals brings, so the crystal may be unstable against one.", "The values with spin–orbit coupling rest on a further run, with no atom moved. All the others leave it out. In our tests on six compounds, our DFT code and VASP differed by 0.01 eV per atom on average in the coupling's effect on the formation energy.", "The hull is built from a list of measured and predicted phases of these elements, in the same method. Most of those were relaxed by a learned potential and then loosely by DFT, which in a few left the potential's cell as it was.", "In our tests the cohesive energies of 22 transition metals missed by 0.4 eV per atom on average, and a compound carries its elements' errors in proportion.", "The states at the Fermi level are averaged over about 0.1 eV.", "A label such as Ir1 counts that element's sites, in the structure's order.", "Our list of phases has no other structure of this formula, so none was compared."], "values": {"formation_energy_eV_per_atom": -0.848, "energy_above_hull_meV_per_atom": 0, "cohesive_energy_eV_per_atom": 6.6, "band_gap_eV": 0.0, "states_at_fermi_level_per_eV_per_atom": 0.3, "unenhanced_sommerfeld_coefficient_mJ_per_K2_per_mol_of_atoms": 0.72, "density_g_per_cm3": 14.24, "volume_Å3_per_atom": 13.27, "magnetic_order": "none", "formation_energy_with_spin_orbit_eV_per_atom": -0.829, "band_gap_with_spin_orbit_eV": 0.0, "states_at_fermi_level_with_spin_orbit_per_eV_per_atom": 0.27, "dimensions_of_bonding": 3, "is_polar": false, "nearest_neighbours_Å": {"Ir–B": 2.17, "Ir–Zn": 2.61, "Sc–B": 2.61}, "neighbours": {"Sc": "3 B (1 at 2.61 and 2 at 2.89 Å), 10 Ir (2 at 2.79, 4 at 2.84 and 4 at 2.93 Å) and 2 Sc at 3.00 Å", "Ir1": "4 B at 2.25 Å, 6 Ir (4 at 2.74 and 2 at 3.00 Å) and 4 Sc at 2.79 Å", "Ir2": "2 B at 2.17 Å (87° apart), 2 Zn at 2.61 Å, 6 Ir at 2.74 to 3.02 Å and 4 Sc (2 at 2.84 and 2 at 2.93 Å)", "Zn": "8 Ir at 2.61 Å and 2 Zn at 3.00 Å", "B": "6 Ir (4 at 2.17 and 2 at 2.25 Å) and 3 Sc (1 at 2.61 and 2 at 2.89 Å)"}, "shortest_distances_of_other_pairs_Å": {"Sc–Zn": 3.46}, "lowest_mixture_of_other_formulas": [{"formula": "Sc2Ir5B3", "space_group": "P4/mbm", "share_of_atoms": 0.437, "formation_energy_eV_per_atom": -0.839, "structure_is_from": "our own calculations"}, {"formula": "Sc3Ir5B2", "space_group": "P4/mbm", "share_of_atoms": 0.252, "formation_energy_eV_per_atom": -0.961, "structure_is_from": "the Materials Project"}, {"formula": "Sc2Ir6B", "space_group": "Fm-3m", "share_of_atoms": 0.167, "formation_energy_eV_per_atom": -0.825, "structure_is_from": "OQMD"}, {"formula": "Ir4Zn9", "space_group": "I4/mmm", "share_of_atoms": 0.144, "formation_energy_eV_per_atom": -0.305, "structure_is_from": "our own calculations"}], "energy_above_that_mixture_meV_per_atom": -58}, "structure": {"cell": {"a": 9.399, "c": 3.004}, "sites": [["Sc", "4g", 0.1772, 0.6772, 0], ["Ir", "2c", 0, 0.5, 0.5], ["Ir", "8j", 0.069, 0.2168, 0.5], ["Zn", "2a", 0, 0, 0], ["B", "4g", 0.3738, 0.8738, 0]], "relaxed_in": "r²SCAN", "before_relaxation": {"source": "a calculated one from the Alexandria database", "space_group": "P4/mbm", "cell": {"a": 9.472, "c": 3.025}, "sites": [["Sc", "4g", 0.1769, 0.6769, 0], ["Ir", "2c", 0, 0.5, 0.5], ["Ir", "8j", 0.069, 0.2169, 0.5], ["Zn", "2a", 0, 0, 0], ["B", "4g", 0.3742, 0.8742, 0]]}}, "notes_on_the_results": {"notes": ["The formation energy is relative to hcp Sc (ferromagnetic in r²SCAN, unlike the real metal; the moments lower that metal by about 40 meV per Sc atom), fcc Ir, hcp Zn and α-rhombohedral B.", "The relaxed crystal is itself among the listed phases, one from Alexandria.", "No lower state came from starting with parallel spins."]}, "run_times": {"relaxation_and_ground_state": ["The learned potential PET-MAD, first guess at the structure, which DFT may not use (20 atoms): 12 s on 4 vCPUs (Intel Xeon).", "Our DFT code, r²SCAN single point, 4 runs (20 atoms): from 14 s (126 k-points, light settings) to 25 s (126 k-points, spin-polarised, light settings) on 4 vCPUs, summing to 81 s.", "Our DFT code, r²SCAN single point (20 atoms, 324 k-points): 10 s on 16 vCPUs (AMD EPYC).", "Our DFT code, r²SCAN relaxation (20 atoms, 144 k-points, 5 steps): 12 s on 16 vCPUs (AMD EPYC).", "Our DFT code, r²SCAN single point with band energies (20 atoms, 162 k-points, bands at 114 k-points): 16 s on 16 vCPUs (AMD EPYC).", "Our DFT code, r²SCAN single point with density of states (20 atoms, 90 k-points, 720-point k-mesh for the density of states): 17 s on 16 vCPUs (AMD EPYC).", "Our DFT code, r²SCAN+SOC single point with density of states (20 atoms, 90 k-points, 720-point k-mesh for the density of states): 2.1 min on 16 vCPUs (Intel Xeon).", "Together these used 54 vCPU-minutes."]}}